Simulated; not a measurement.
{"material": "amorphous Zr₆₂Hf₃₈ oxide", "family": "amorphous high-κ oxides", "design": {"base": "Hf", "second": "Zr", "second_percent": 62, "third": null, "third_percent": 0, "fourth": null, "fourth_percent": 0, "nitrogen": 0}, "nominal_atomic_percent": {"Hf": 12.67, "O": 66.67, "Zr": 20.67}, "method": "One cell of this glass, which learned potentials quenched from the melt and DFT then relaxed. One cell's values scatter about the glass's. Springs kept the hot anions from pairing. So fast a quench leaves more disorder than a real glass has, and the composition may really crystallise or unmix. VASP then calculated the cells in r²SCAN+rVV10 at one k-point, without spin. A cell counts as relaxed if no force is over 0.15 eV/Å. A learned potential proposes how the ions follow a strain or a field, and directions in which it slides are pinned. That can leave one cell's modulus a fifth too high. The moduli are Voigt's averages, an upper bound. Neighbours are counted within 1.32 times the cation's usual distance to its three nearest anions, and their means are over the cations. The mean bond length averages each kind of bond's median. The formation energy is from the elements' crystals and molecules, whose runs had their own cutoff and k-meshes, with no correction. The electrons' responses are plain r²SCAN's. The spectrum is of independent electrons on a finer mesh, with the empty bands raised by HSE06's shift. Tauc's line is fitted where α is 30,000 to 200,000 per cm, and no gap is given where it ends well below the cells' lowest transitions. The index is at 633 nm, from ε∞ in a finite field, with that spectrum's dispersion.", "check_against_measurements": {"summary": "Against measurements on dense films and bulk glasses of oxides and oxynitrides, this method's mean error, and its root-mean-square error in a change, were: density 1% low and 5% (45 cases); Young's modulus 18% low and 21% (29 cases); index 1% high and 3% (34 cases); dielectric constant κ 3% low and 37% (76 cases); Tauc gap 13% low and 23% (31 cases, and 1 with no value). Over amorphous materials of all sorts, they were 1% high and 2% for 50 bond lengths, and 1% high and 13% for 53 coordination numbers. No formation energy or thermal conductivity was compared.", "properties": {"density": {"bar": "met", "least_change_taken_as_resolved": "12%"}, "Young's modulus": {"bar": "missed, with an error in a change of 21% (23% among films), against a bar of 11% and 64% for predicting no change", "least_change_taken_as_resolved": "26%"}, "refractive index": {"bar": "missed, with an error in a change of 4.1% among films, against a bar of 3.5% and 19% for predicting no change", "least_change_taken_as_resolved": "7%"}, "dielectric constant κ": {"bar": "missed, with an error in a change of 37% (45% among films), against a bar of 15% and 90% for predicting no change", "least_change_taken_as_resolved": "57%"}, "Tauc gap": {"bar": "missed, with an error in a change of 23%, against a bar of 9% and 39% for predicting no change", "least_change_taken_as_resolved": "26%"}, "mean bond length": {"bar": "missed, with an error in a change of 2.7% among films, against a bar of 2% and 22% for predicting no change", "least_change_taken_as_resolved": "4%"}, "mean coordination number": {"bar": "missed, with an error in a change of 13% (15% among films), against a bar of 10% and 69% for predicting no change", "least_change_taken_as_resolved": "17%"}}}, "known_limit": "In the comparison with measurements, five of nine films with much La or Zr had a calculated κ of 1.6 to 1.8 times the measured one, though two of LaLuO₃ had a third too little. So a rise in κ that comes from adding either may not be real.", "atoms_in_the_cell": {"Hf": 13, "O": 68, "Zr": 21}, "density_g_per_cm3": 6.922, "youngs_modulus_gpa": 154.736, "mean_coordination": 6.412, "mean_bond_length_angstrom": 2.116, "formation_energy_ev_per_atom": -3.685, "static_dielectric_constant": 20.982, "refractive_index": 2.149, "tauc_gap_ev": 5.146, "bulk_modulus_gpa": 124.129, "shear_modulus_gpa": 59.871, "electronic_dielectric_constant": 4.466, "hse06_gap_between_levels_at_gamma_ev": 5.135, "failures": [], "structure_from_the_learned_potential": {"cubic_cell_side_angstrom": 10.884, "positions_angstrom": {"Hf": [[4.093, 8.966, 5.308], [10.32, 0.938, 5.653], [5.045, 0.54, 2.421], [4.539, 5.968, 2.678], [7.349, 8.425, 1.829], [7.053, 5.577, 0.44], [10.121, 6.37, 9.139], [4.62, 1.36, 5.523], [0.452, 9.392, 3.715], [10.09, 4.23, 5.536], [4.812, 5.877, 6.124], [1.116, 0.517, 8.647], [10.229, 3.083, 8.352]], "O": [[7.71, 10.273, 8.834], [8.464, 6.716, 1.359], [0.761, 6.856, 10.304], [4.443, 4.475, 7.558], [3.615, 7.697, 6.866], [0.051, 5.849, 4.726], [6.706, 4.807, 5.976], [10.198, 4.473, 9.883], [3.622, 6.705, 9.435], [4.895, 4.763, 4.341], [3.615, 1.649, 7.307], [1.181, 10.518, 2.219], [7.98, 2.962, 8.71], [8.016, 3.765, 0.534], [9.293, 1.357, 0.63], [2.48, 5.392, 2.999], [0.507, 7.306, 7.68], [9.643, 10.809, 3.766], [9.401, 8.396, 9.174], [0.076, 10.399, 7.122], [4.057, 7.079, 4.393], [0.845, 1.901, 7.221], [6.093, 6.645, 7.727], [4.353, 9.938, 1.112], [8.061, 8.286, 6.851], [1.138, 0.244, 4.728], [2.92, 2.474, 4.929], [4.984, 5.842, 0.524], [5.948, 1.258, 8.989], [0.594, 4.256, 7.108], [8.494, 10.867, 6.124], [2.008, 8.577, 4.719], [5.158, 9.109, 9.133], [4.552, 2.979, 10.848], [0.943, 2.612, 1.719], [5.434, 2.079, 3.699], [2.483, 9.965, 8.001], [4.924, 10.446, 6.601], [3.189, 1.356, 1.816], [2.813, 0.803, 9.971], [2.488, 4.677, 0.368], [6.193, 4.488, 9.666], [0.391, 7.534, 2.695], [0.466, 10.302, 10.24], [2.737, 5.297, 5.965], [6.873, 10.225, 3.098], [8.262, 7.864, 3.533], [6.644, 7.851, 10.787], [8.658, 4.838, 4.197], [9.23, 2.533, 6.491], [6.435, 4.951, 2.387], [2.714, 8.843, 10.321], [10.565, 5.039, 1.757], [8.558, 9.807, 1.01], [9.256, 5.13, 7.406], [4.099, 10.713, 4.145], [6.516, 1.213, 1.173], [8.064, 6.235, 9.429], [8.113, 2.386, 3.35], [6.394, 1.979, 6.22], [0.557, 2.329, 10.013], [3.089, 7.329, 1.534], [9.703, 1.055, 8.718], [0.107, 2.656, 4.526], [2.61, 3.518, 9.022], [5.539, 7.711, 2.199], [6.004, 8.477, 5.192], [10.019, 8.629, 5.116]], "Zr": [[10.113, 3.271, 0.675], [8.348, 0.756, 2.367], [9.578, 6.277, 3.084], [4.352, 0.005, 8.492], [7.053, 8.214, 8.724], [7.783, 9.236, 4.969], [1.971, 6.48, 4.567], [9.327, 10.433, 10.148], [1.451, 6.205, 1.206], [6.733, 3.79, 4.08], [4.121, 4.761, 9.642], [1.719, 1.72, 3.482], [4.507, 7.965, 0.163], [2.378, 7.944, 8.482], [6.49, 2.522, 10.486], [7.629, 1.197, 7.612], [2.375, 10.361, 0.651], [10.026, 8.701, 7.085], [2.424, 2.68, 0.166], [2.524, 3.445, 6.981], [7.272, 4.912, 7.895]]}}, "structure_relaxed_by_dft": {"cubic_cell_side_angstrom": 10.85, "positions_angstrom": {"Hf": [[4.044, 8.942, 5.315], [10.31, 0.943, 5.631], [5.024, 0.527, 2.415], [4.506, 5.941, 2.668], [7.311, 8.4, 1.825], [7.02, 5.56, 0.45], [10.086, 6.346, 9.063], [4.623, 1.358, 5.508], [0.444, 9.378, 3.712], [10.045, 4.219, 5.527], [4.801, 5.897, 6.099], [1.127, 0.522, 8.594], [10.201, 3.076, 8.338]], "O": [[7.714, 10.227, 8.787], [8.426, 6.695, 1.367], [0.79, 6.834, 10.212], [4.447, 4.46, 7.524], [3.588, 7.661, 6.854], [0.038, 5.832, 4.725], [6.702, 4.837, 5.947], [10.184, 4.471, 9.861], [3.605, 6.682, 9.395], [4.868, 4.752, 4.34], [3.624, 1.636, 7.292], [1.151, 10.487, 2.199], [7.979, 2.952, 8.694], [7.996, 3.76, 0.538], [9.256, 1.353, 0.611], [2.456, 5.366, 2.982], [0.473, 7.312, 7.612], [9.641, 10.806, 3.754], [9.371, 8.357, 9.15], [0.122, 10.372, 7.063], [4.01, 7.066, 4.365], [0.854, 1.908, 7.176], [6.053, 6.612, 7.736], [4.343, 9.898, 1.112], [8.003, 8.229, 6.831], [1.16, 0.255, 4.713], [2.932, 2.486, 4.925], [4.944, 5.816, 0.521], [5.955, 1.246, 8.951], [0.586, 4.251, 7.1], [8.494, 10.784, 6.118], [2.0, 8.572, 4.716], [5.161, 9.079, 9.109], [4.541, 2.949, 10.816], [0.938, 2.618, 1.714], [5.426, 2.066, 3.686], [2.493, 9.924, 7.956], [4.951, 10.414, 6.576], [3.177, 1.345, 1.813], [2.817, 0.793, 9.929], [2.486, 4.664, 0.363], [6.17, 4.463, 9.649], [0.4, 7.519, 2.698], [0.479, 10.258, 10.185], [2.719, 5.292, 5.944], [6.841, 10.186, 3.114], [8.202, 7.822, 3.538], [6.619, 7.815, 10.766], [8.624, 4.827, 4.185], [9.201, 2.512, 6.471], [6.397, 4.926, 2.375], [2.709, 8.825, 10.272], [10.529, 5.046, 1.754], [8.549, 9.769, 1.025], [9.22, 5.095, 7.386], [4.081, 10.678, 4.137], [6.498, 1.184, 1.17], [8.038, 6.198, 9.402], [8.107, 2.4, 3.314], [6.4, 2.005, 6.189], [0.552, 2.309, 9.977], [3.055, 7.326, 1.53], [9.689, 1.035, 8.659], [0.118, 2.668, 4.516], [2.596, 3.499, 8.991], [5.514, 7.671, 2.194], [5.941, 8.353, 5.209], [9.973, 8.601, 5.092]], "Zr": [[10.075, 3.279, 0.685], [8.326, 0.746, 2.361], [9.544, 6.275, 3.096], [4.352, 0.004, 8.478], [7.027, 8.166, 8.708], [7.707, 9.161, 4.972], [1.949, 6.475, 4.55], [9.306, 10.409, 10.129], [1.435, 6.188, 1.187], [6.709, 3.787, 4.078], [4.105, 4.747, 9.612], [1.726, 1.737, 3.471], [4.483, 7.934, 0.156], [2.33, 7.911, 8.464], [6.492, 2.503, 10.457], [7.631, 1.187, 7.576], [2.361, 10.322, 0.65], [9.95, 8.725, 7.068], [2.417, 2.67, 0.159], [2.524, 3.44, 6.944], [7.231, 4.879, 7.875]]}}, "run_times": ["melt and quench on the learned potential PET-MAD-S 1.6 (with VASP's single points, to correct its pressure), 4 runs (99 to 102 atoms): 6,237 to 11,161 s each on 4 vCPUs (AMD EPYC, Intel Xeon).", "r²SCAN+rVV10 relaxation in VASP, 6 runs (99 to 102 atoms): 459 to 1,615 s each on 16 vCPUs (AMD EPYC, Intel Xeon).", "r²SCAN response to a field in VASP, 4 runs (102 atoms): 1,077 to 2,517 s each on 16 vCPUs (AMD EPYC, Intel Xeon).", "r²SCAN+rVV10 force constants in VASP, 4 runs (102 atoms): 549 to 969 s each on 16 vCPUs (AMD EPYC, Intel Xeon).", "r²SCAN+rVV10 elastic constants in VASP, 5 runs (102 atoms): 878 to 1,934 s each on 16 vCPUs (AMD EPYC, Intel Xeon).", "HSE06 levels in VASP, 4 runs (102 atoms): 212 to 338 s each on 16 vCPUs (AMD EPYC, Intel Xeon).", "r²SCAN optical spectrum in VASP, 4 runs (102 atoms): 559 to 1,111 s each on 16 vCPUs (AMD EPYC, Intel Xeon).", "melt and quench on the learned potential PET-MAD-S 1.6, 2 runs (102 atoms): 3,990 to 4,422 s each on 4 vCPUs (Intel Xeon).", "r²SCAN+rVV10 elastic constants in VASP, with no result: 866 s on 16 vCPUs (Intel Xeon)."]}